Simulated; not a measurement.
{"formula": "PdO", "space_group": "P4_2/mmc", "property": "phonon spectrum", "method": {"name": "harmonic phonons by finite displacements in r²SCAN", "program": "The DFT code for the forces and phonopy 4.13 for the interpolation, with our own scripts for the force constants and sums", "known_error": "In our tests on crystals that r²SCAN makes metals without moments, the entropy at 298 K was typically 2% from the measured one and at worst 13% too low (13 crystals), the highest optical frequency at Γ, without any longitudinal shift, typically 4% and at worst 14% (14), and the zone's boundary wasn't tested."}, "notes": ["The force constants are from frozen waves at 12 distinct wavevectors, on a superlattice that is at least 10 Å across.", "The electrons are smeared by 0.15 eV, which weakens any anomaly that comes from the Fermi surface.", "The sums over the modes are given whether or not the crystal survives to each temperature, and leave out anharmonicity, thermal expansion and the electrons' part.", "The k-points can move a metal's low modes far: in our tests a denser mesh raised one by half in one metal, and made a large imaginary one real in another.", "An instability that the Fermi surface causes between the calculated wavevectors could be missed, as could a weak one to a uniform strain.", "The Debye temperature is that of a Debye spectrum with the same mean frequency, and can lie far from the usual one, which rests on the sound waves.", "The dispersion's lines are in the reciprocal axes of the conventional cell, and run from Γ up to the wave that doubles the primitive cell. A point with * is interpolated, which is least sure for the lowest branches, and can make a real mode imaginary."], "caution": "Some of these results are doubtful; see the notes after them.", "structure": {"cell": {"a": 3.054, "c": 5.365}, "sites": [["Pd", "2c", 0, 0.5, 0], ["O", "2e", 0, 0, 0.25]], "relaxed_in": "r²SCAN", "starting_structure": "a calculated one from the Open Quantum Materials Database"}, "values": {"has_imaginary_modes": false, "highest_frequency_cm-1": 636, "optical_frequencies_at_gamma_cm-1": [156, 156, 275, 422, 422, 581, 581, 605, 606], "frequencies_at_zone_boundary_cm-1": {"Z": [52, 52, 111, 111, 189, 189, 502, 502, 515, 515, 617, 617], "X": [68, 144, 145, 155, 186, 281, 453, 494, 520, 543, 575, 614], "R": [117, 118, 150, 169, 215, 293, 425, 478, 530, 543, 581, 626], "M": [125, 182, 210, 210, 252, 305, 474, 486, 486, 534, 534, 636], "A": [154, 154, 195, 195, 270, 270, 461, 461, 544, 544, 560, 560]}, "dispersion_cm-1": {"(ζ, 0, 0)": {"ζ = 0": [0, 0, 0, 156, 156, 275, 422, 422, 581, 581, 605, 606], "ζ = 1/8*": [20, 26, 71, 155, 170, 267, 430, 433, 573, 582, 601, 607], "ζ = 1/4": [41, 67, 116, 153, 210, 246, 443, 460, 552, 576, 591, 609], "ζ = 3/8*": [59, 117, 138, 148, 216, 258, 451, 484, 530, 556, 580, 612], "ζ = 1/2": [68, 144, 145, 155, 186, 281, 453, 494, 520, 543, 575, 614]}, "(ζ, ζ, 0)": {"ζ = 0": [0, 0, 0, 156, 156, 275, 422, 422, 581, 581, 605, 606], "ζ = 1/8*": [39, 61, 86, 161, 174, 260, 440, 441, 569, 577, 596, 608], "ζ = 1/4": [103, 109, 143, 179, 221, 236, 479, 479, 538, 552, 560, 615], "ζ = 3/8*": [125, 173, 174, 218, 224, 277, 502, 503, 510, 516, 518, 629], "ζ = 1/2": [125, 182, 210, 210, 252, 305, 474, 486, 486, 534, 534, 636]}, "(0, 0, ζ)": {"ζ = 0": [0, 0, 0, 156, 156, 275, 422, 422, 581, 581, 605, 606], "ζ = 1/8*": [15, 15, 52, 151, 151, 268, 429, 429, 576, 576, 606, 608], "ζ = 1/4*": [30, 30, 102, 136, 136, 251, 450, 450, 561, 561, 611, 612], "ζ = 3/8*": [44, 44, 119, 119, 148, 224, 477, 477, 537, 537, 615, 616], "ζ = 1/2": [52, 52, 111, 111, 189, 189, 502, 502, 515, 515, 617, 617]}}, "density_of_states": {"bin_width_cm-1": 40, "percent_of_modes": [1, 3, 7, 16, 9, 8, 6, 2, 0, 0, 1, 10, 8, 15, 8, 8]}, "mean_frequency_cm-1": 351, "mean_frequency_by_element_cm-1": {"Pd": 196, "O": 506}, "debye_temperature_of_the_mean_frequency_K": 673, "widest_gap_cm-1": 117, "branch_groups": [{"branches": 6, "range_cm-1": [0, 305], "kinetic_energy_percent": {"Pd": 93}}, {"branches": 6, "range_cm-1": [422, 636], "kinetic_energy_percent": {"O": 93}}], "zero_point_energy_meV_per_atom": 65.3, "vibrational_free_energy_meV_per_atom": {"50 K": 65, "100 K": 63, "200 K": 54, "298 K": 37, "600 K": -52, "1000 K": -225}, "vibrational_entropy_J_per_K_mol_atoms": {"50 K": 1.4, "100 K": 5.3, "200 K": 13.3, "298 K": 20.2, "600 K": 35.2, "1000 K": 47.3}, "isochoric_heat_capacity_J_per_K_mol_atoms": {"50 K": 3.2, "100 K": 8.3, "200 K": 15.1, "298 K": 19.1, "600 K": 23.2, "1000 K": 24.3}, "isochoric_specific_heat_at_298_K_J_per_g_K": 0.312, "mean_on_site_force_constant_N_per_m": {"Pd": 320, "O": 254}, "rms_displacement_along_one_axis_at_298_K_Å": {"Pd": 0.067, "O": 0.075}, "rms_displacement_along_one_axis_at_0_K_Å": {"Pd": 0.033, "O": 0.05}, "rms_displacement_by_axis_at_298_K_Å": {"Pd": {"c": 0.061, "perpendicular to c": 0.07}, "O": {"c": 0.069, "perpendicular to c": 0.079}}}, "measured": ["The measured standard entropy is 19.79 J/(K·mol of atoms), at 298 K, by adiabatic calorimetry (assessed by Polotnyanko, 2009).", "A measured entropy includes any share of the spins and of the conduction electrons, and what expansion adds, which a value at a fixed volume leaves out.", "Measured: heat capacity 7.53 cal/(mol K) (298 K).", "Measured: heat capacity 31.4 J/(mol K) (298 K).", "Measured: heat capacity 31 J/(mol K) (298 K).", "Measured: highest zone-centre phonon 651 cm⁻¹ (B1g, highest of Raman-active modes only, Raman scattering).", "Measured: highest zone-centre phonon 651 cm⁻¹ (single crystal, polarized Raman scattering).", "Measured: standard entropy 39.58 J/(mol K) (298.15 K, adiabatic calorimetry).", "Measured: standard entropy 39.3 J/(mol K) (298 K)."], "ground_state": {"method": "r²SCAN", "program": "dft", "energy_above_hull_meV_per_atom": 0, "magnetic_order": "none"}, "notes_on_the_results": {"notes": ["The zone's boundary is listed only where a wave doubles the cell. The softest mode there has 80% of its kinetic energy on Pd and 20% on O, and moves the atoms mostly perpendicular to c. O moves furthest.", "It's calculated as a metal, without LO–TO splitting, so if the real crystal has a gap, the top of each band of modes may be too low.", "The remaining notes are on the crystal's structure and ground state.", "The crystal's relaxation began in space group C2/c with 4 atoms in the primitive cell, and ended within 0.03 Å of the higher symmetry of space group P4_2/mmc.", "The ground state's bands, in r²SCAN, touch or overlap only slightly, and that functional can close a real gap."]}, "run_times": {"this_property": ["r²SCAN single point (4 atoms, 3,072 k-points): 15 s on 4 vCPUs (Intel Xeon).", "r²SCAN single point, 25 runs: from 13 s (4 atoms, 3,072 k-points) to 2.1 min (16 atoms, 768 k-points) on 16 vCPUs (Intel Xeon), summing to 26 min.", "phonopy, phonon spectrum and thermal properties from given force constants (4 atoms): 1 s on 4 vCPUs (Intel Xeon).", "phonopy, phonon density of states from given force constants (4 atoms): 1 s on 4 vCPUs (Intel Xeon).", "phonopy, phonon dispersion from given force constants (4 atoms): 1 s on 4 vCPUs (Intel Xeon).", "Together these used 7.0 vCPU-hours."]}}